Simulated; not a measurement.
{"formula": "Sr2ScPuO6", "space_group": "P2_1/c", "property": "relaxed structure and formation energy", "method": {"name": "r²SCAN", "program": "dft", "known_error": "On compounds of Pa to Cm in our tests, with or without rVV10, it missed over 50 measured formation enthalpies by 0.07 to 0.08 eV per atom and 147 volumes by 2.2% on average."}, "notes": ["A learned potential took the relaxation's first steps, and DFT finished it. No distortion of lower symmetry was looked for, except any that an order of spins or orbitals brings, so the crystal may be unstable against one.", "The values with spin–orbit coupling rest on a further run, with no atom moved and the spins started along c. All the others leave it out. With Pa to Cm we haven't tested the coupling's effect on the formation energy against measurement, and it can differ much between functionals and between programs.", "The hull is built from a list of measured and predicted phases of these elements, in the same method. Most of those were relaxed by a learned potential and then loosely by DFT, which in a few left the potential's cell as it was.", "In our tests the cohesive energies of 22 transition metals missed by 0.4 eV per atom on average, and a compound carries its elements' errors in proportion.", "In our tests the cohesive energies of Th to Cm missed by up to 1 eV per atom.", "The density takes Pu's mass number as 244.", "A label such as O1 counts that element's sites, in the structure's order.", "Our list of phases has no other structure of this formula, so none was compared.", "A partly filled 5f shell has several states in r²SCAN, and a calculation can end in one that is up to 0.1 eV per atom above the lowest, with another gap and another ranking of the magnetic orders.", "The moments on plutonium are the spins alone, without the orbital moment, which opposes the spin and is usually as large or larger. The real moments on plutonium, and their order, may be quite different, or they may vanish.", "Plutonium has no stable isotope, so this crystal is radioactive.", "r²SCAN can choose the wrong magnetic order, or give one to a crystal that really has none."], "caution": "Some of these results are doubtful; see the notes after them.", "values": {"formation_energy_eV_per_atom": -3.377, "energy_above_hull_meV_per_atom": 0, "cohesive_energy_eV_per_atom": 6.17, "band_gap_eV": 1.26, "gap_is_direct": true, "least_direct_gap_eV": 1.26, "density_g_per_cm3": 6.56, "volume_Å3_per_atom": 14.17, "magnetic_order": "ferromagnetic", "kind_of_order_is_decided_in_this_method": false, "net_moment_μB_per_formula_unit": 3.0, "formation_energy_with_spin_orbit_eV_per_atom": -3.415, "band_gap_with_spin_orbit_eV": 1.25, "dimensions_of_bonding": 3, "is_polar": false, "nearest_neighbours_Å": {"Sc–O": 2.11, "Pu–O": 2.13, "Sr–O": 2.51}, "neighbours": {"Sr": "8 O at 2.51 to 2.95 Å [2 more O at 3.33 to 3.36 Å]", "Sc": "6 O (4 at 2.11 and 2 at 2.12 Å) [ScO₆ octahedron]", "Pu": "6 O (4 at 2.13 and 2 at 2.14 Å) [PuO₆ octahedron]", "O1": "1 Sc at 2.12 Å, 1 Pu at 2.13 Å and 3 Sr (1 at 2.54, 1 at 2.79 and 1 at 2.92 Å)", "O2": "1 Sc at 2.11 Å, 1 Pu at 2.14 Å and 3 Sr (1 at 2.54, 1 at 2.78 and 1 at 2.95 Å)", "O3": "1 Sc at 2.11 Å, 1 Pu at 2.13 Å and 2 Sr at 2.51 and 2.65 Å"}, "shortest_distances_of_other_pairs_Å": {"Sr–Sc": 3.42, "Sr–Pu": 3.43}, "lowest_mixture_of_other_formulas": [{"formula": "Sr2Pu2O7", "space_group": "P-1", "share_of_atoms": 0.367, "formation_energy_eV_per_atom": -3.243, "structure_is_by_analogy": true}, {"formula": "SrSc2O4", "space_group": "Pnma", "share_of_atoms": 0.35, "formation_energy_eV_per_atom": -3.647, "structure_is_from": "the Materials Project"}, {"formula": "Sr3PuO6", "space_group": "R-3", "share_of_atoms": 0.167, "formation_energy_eV_per_atom": -3.073, "structure_is_from": "Alexandria"}, {"formula": "Sr2PuO4", "space_group": "Pbam", "share_of_atoms": 0.117, "formation_energy_eV_per_atom": -3.273, "structure_is_by_analogy": true}], "energy_above_that_mixture_meV_per_atom": -18}, "structure": {"cell": {"a": 5.83, "b": 5.885, "c": 10.096, "beta": 125.08}, "sites": [["Sr", "4e", 0.2406, 0.0363, 0.7493], ["Sc", "2a", 0, 0, 0], ["Pu", "2d", 0.5, 0, 0.5], ["O", "4e", 0.1683, 0.2131, 0.457], ["O", "4e", 0.2424, 0.7115, 0.456], ["O", "4e", 0.3302, 0.0227, 0.2485]], "relaxed_in": "r²SCAN", "before_relaxation": {"source": "a calculated one from the Alexandria database", "space_group": "P2_1/c", "cell": {"a": 5.865, "b": 5.928, "c": 10.17, "beta": 125.13}, "sites": [["Sr", "4e", 0.2414, 0.0353, 0.7495], ["Sc", "2a", 0, 0, 0], ["Pu", "2d", 0.5, 0, 0.5], ["O", "4e", 0.1697, 0.2123, 0.4584], ["O", "4e", 0.2444, 0.7117, 0.457], ["O", "4e", 0.3293, 0.0228, 0.2493]]}}, "notes_on_the_results": {"notes": ["Another state ties with parallel spins, which are shown by convention.", "Through its 8 O, Sr shares faces with 1 Sc and 1 Pu, edges with 4 Sr, 2 Sc and 2 Pu, and corners with 6 Sr, 1 Sc and 1 Pu. Through its 6 O, Sc shares faces with 2 Sr, edges with 4 Sr, and corners with 2 Sr and 6 Pu. Through its 6 O, Pu shares faces with 2 Sr, edges with 4 Sr, and corners with 2 Sr and 6 Sc.", "The formation energy is relative to fcc Sr (ferromagnetic in r²SCAN, unlike the real metal; the moments lower that metal by about 8 meV per Sr atom), hcp Sc (ferromagnetic in r²SCAN, unlike the real metal; the moments lower that metal by about 40 meV per Sc atom), distorted δ-Pu (not its usual form, antiferromagnetic in r²SCAN, unlike the real metal) and O₂ molecules.", "The relaxed crystal is itself among the listed phases, one from Alexandria.", "The magnetic order is undecided, since the lowest states are too close to rank with confidence.", "The gap depends on the order: in r²SCAN and on the same k-points, another state, with opposed spins and no net moment, has a gap that is 0.07 eV wider.", "The band gap is direct, at the zone-boundary point k = (0.5, 0, 0). Both edges of the gap belong to the majority spin. r²SCAN puts the filled 5f levels of plutonium too high and the empty ones too low, so the real gap may be much wider than r²SCAN's, as it was by 1.5 to 2 eV in our tests of three dioxides. Here k is in the reciprocal axes of the conventional cell."]}, "run_times": {"relaxation_and_ground_state": ["The learned potential PET-OMat, first guess at the structure, which DFT may not use (20 atoms): 9 s on 4 vCPUs (AMD EPYC).", "r²SCAN single point, 7 runs (20 atoms): from 11 s (24 k-points, light settings) to 5.9 min (36 k-points, spin-polarised) on 4 vCPUs (Intel Xeon), summing to 15 min.", "r²SCAN single point, 16 runs (spin-polarised): from 41 s (20 atoms, 24 k-points, light settings) to 6.9 min (20 atoms, 150 k-points) on 16 vCPUs, summing to 37 min.", "r²SCAN single point, 2 runs (40 atoms, 80 k-points, spin-polarised): 8.7 to 9.0 min each on 32 vCPUs (Intel Xeon).", "r²SCAN relaxation (20 atoms, 36 k-points, spin-polarised, 6 steps): 2.1 min on 16 vCPUs (AMD EPYC).", "r²SCAN single point with band energies, 3 runs (20 atoms, spin-polarised): from 97 s (24 k-points, bands at 16 k-points) to 4.2 min (160 k-points, bands at 26 k-points) on 16 vCPUs, summing to 9.7 min.", "r²SCAN+SOC single point with band energies (20 atoms, 24 k-points, bands at 16 k-points): 5.7 min on 16 vCPUs (Intel Xeon).", "Together these used 25 vCPU-hours."]}}